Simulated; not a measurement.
{"formula": "RbCdAuS2", "space_group": "Pcca", "property": "phonon spectrum", "method": {"name": "harmonic phonons by finite displacements in r²SCAN+rVV10", "program": "The DFT code for the forces and phonopy 4.13 for the interpolation, with our own scripts for the force constants and sums", "known_error": "In our tests of r²SCAN on insulators without moments, the highest optical frequency at Γ, without any longitudinal shift, was typically 1.3% from the measured one (91 crystals) and the entropy at 298 K 1.2% (62), with nine in ten within about 6 and 4%, but one soft polar mode was 30% too low."}, "notes": ["The force constants are from frozen waves at 8 distinct wavevectors, on a superlattice that is at least 11 Å across.", "The LO–TO splitting is from Born charges and ε∞ found by perturbation theory with r²SCAN.", "The sums over the modes are given whether or not the crystal survives to each temperature, and leave out anharmonicity and thermal expansion.", "An instability between the calculated wavevectors could be missed, as could a weak one to a uniform strain.", "The Debye temperature is that of a Debye spectrum with the same mean frequency, and can lie far from the usual one, which rests on the sound waves.", "The dispersion's lines are in the reciprocal axes of the conventional cell, and run from Γ up to the wave that doubles the primitive cell. A point with * is interpolated, which is least sure for the lowest branches, and can make a real mode imaginary. At ζ = 0 the longitudinal modes have their shift for that direction.", "Wavevectors q are in the reciprocal axes of the conventional cell.", "The values leave out spin–orbit coupling.", "The remaining notes are on the crystal's structure and ground state.", "The gap in r²SCAN+rVV10 is typically 20 to 30% too narrow, by our tests."], "structure": {"cell": {"a": 13.787, "b": 5.622, "c": 6.868}, "sites": [["Rb", "4c", 0, 0.2866, 0.25], ["Cd", "4d", 0.25, 0, 0.0903], ["Au", "4e", 0.25, 0.5, 0.3461], ["S", "8f", 0.1343, 0.2019, 0.8418]], "relaxed_in": "r²SCAN+rVV10", "starting_structure": "a measured one from the Crystallography Open Database"}, "values": {"has_imaginary_modes": false, "highest_frequency_cm-1": 350, "optical_frequencies_at_gamma_cm-1": [23, 30, 35, 36, 43, 44, 45, 45, 48, 48, 50, 52, 53, 59, 59, 63, 64, 65, 65, 68, 69, 71, 72, 73, 75, 78, 78, 81, 81, 90, 94, 115, 116, 168, 168, 200, 202, 202, 207, 213, 213, 226, 227, 229, 243, 244, 245, 249, 252, 331, 334, 336, 338, 340, 340, 341, 350], "frequencies_at_zone_boundary_cm-1": {"q = (1/2, 0, 0)": [14, 14, 20, 20, 30, 30, 41, 41, 42, 42, 46, 46, 48, 48, 51, 51, 61, 61, 64, 64, 67, 67, 69, 69, 69, 69, 76, 76, 79, 79, 80, 80, 99, 99, 115, 115, 168, 168, 202, 202, 203, 203, 213, 213, 227, 227, 242, 242, 245, 245, 251, 251, 332, 332, 338, 338, 341, 341, 349, 349], "q = (0, 0, 1/2)": [15, 15, 29, 29, 36, 36, 43, 43, 43, 43, 43, 43, 54, 54, 56, 56, 57, 57, 64, 64, 68, 68, 69, 69, 71, 71, 75, 75, 76, 76, 85, 85, 88, 88, 98, 98, 183, 183, 188, 188, 223, 223, 229, 229, 229, 229, 237, 237, 244, 244, 249, 249, 334, 334, 337, 337, 338, 338, 343, 343], "q = (0, 1/2, 1/2)": [21, 21, 31, 31, 31, 31, 42, 42, 45, 45, 46, 46, 48, 48, 52, 52, 56, 56, 59, 59, 71, 71, 71, 71, 72, 72, 76, 76, 77, 77, 89, 89, 90, 90, 94, 94, 189, 189, 194, 194, 208, 208, 209, 209, 222, 222, 231, 231, 253, 253, 255, 255, 334, 334, 336, 336, 339, 339, 340, 340], "q = (1/2, 1/2, 1/2)": [24, 24, 24, 24, 40, 40, 40, 40, 46, 46, 46, 46, 48, 48, 48, 48, 58, 58, 58, 58, 71, 71, 71, 71, 75, 75, 75, 75, 82, 82, 82, 82, 93, 93, 93, 93, 191, 191, 191, 191, 208, 208, 208, 208, 226, 226, 226, 226, 254, 254, 254, 254, 336, 336, 336, 336, 340, 340, 340, 340], "q = (0, 1/2, 0)": [26, 27, 33, 33, 34, 38, 38, 41, 44, 44, 47, 50, 51, 51, 52, 52, 54, 57, 58, 60, 61, 62, 62, 64, 73, 73, 76, 76, 76, 79, 82, 84, 85, 86, 113, 115, 184, 184, 193, 194, 203, 215, 215, 218, 223, 223, 226, 226, 253, 255, 257, 262, 331, 335, 336, 337, 339, 340, 341, 346], "q = (1/2, 1/2, 0)": [27, 27, 37, 37, 38, 38, 39, 39, 42, 42, 48, 48, 51, 51, 51, 51, 54, 54, 59, 59, 62, 62, 64, 64, 73, 73, 75, 75, 80, 80, 83, 83, 85, 85, 114, 114, 184, 184, 193, 193, 213, 213, 215, 215, 222, 222, 223, 223, 254, 254, 260, 260, 333, 333, 336, 336, 340, 340, 343, 343], "q = (1/2, 0, 1/2)": [29, 29, 29, 29, 34, 34, 34, 34, 43, 43, 43, 43, 53, 53, 53, 53, 62, 62, 62, 62, 71, 71, 71, 71, 73, 73, 73, 73, 78, 78, 78, 78, 94, 94, 94, 94, 186, 186, 186, 186, 225, 225, 225, 225, 235, 235, 235, 235, 245, 245, 245, 245, 335, 335, 335, 335, 341, 341, 341, 341]}, "dispersion_cm-1": {"(ζ, 0, 0)": {"ζ = 0": [0, 0, 0, 23, 30, 36, 36, 43, 44, 45, 45, 48, 48, 51, 52, 53, 59, 59, 63, 64, 65, 65, 68, 69, 71, 73, 75, 77, 78, 78, 81, 81, 94, 103, 115, 116, 168, 168, 200, 202, 202, 207, 213, 213, 226, 227, 242, 243, 244, 245, 249, 252, 331, 334, 336, 340, 340, 341, 349, 350], "ζ = 1/4*": [7, 11, 16, 20, 27, 37, 38, 41, 44, 45, 45, 46, 49, 49, 50, 52, 60, 61, 64, 64, 65, 66, 69, 69, 70, 72, 75, 77, 78, 79, 80, 81, 96, 102, 115, 116, 168, 168, 201, 202, 202, 206, 213, 213, 226, 227, 242, 243, 244, 245, 249, 252, 331, 333, 337, 339, 340, 341, 349, 350], "ζ = 1/2": [14, 14, 20, 20, 30, 30, 41, 41, 42, 42, 46, 46, 48, 48, 51, 51, 61, 61, 64, 64, 67, 67, 69, 69, 69, 69, 76, 76, 79, 79, 80, 80, 99, 99, 115, 115, 168, 168, 202, 202, 203, 203, 213, 213, 227, 227, 242, 242, 245, 245, 251, 251, 332, 332, 338, 338, 341, 341, 349, 349]}, "(0, ζ, 0)": {"ζ = 0": [0, 0, 0, 23, 30, 35, 36, 43, 44, 45, 45, 48, 48, 51, 52, 54, 59, 59, 63, 64, 65, 68, 69, 69, 71, 72, 75, 78, 78, 78, 81, 81, 90, 94, 115, 116, 168, 168, 200, 202, 202, 213, 213, 226, 227, 229, 239, 243, 244, 245, 249, 252, 331, 334, 336, 338, 340, 341, 349, 350], "ζ = 1/4*": [18, 24, 28, 29, 31, 32, 33, 35, 41, 42, 47, 49, 49, 50, 55, 56, 57, 57, 58, 61, 65, 66, 68, 69, 72, 72, 74, 75, 77, 82, 82, 83, 85, 91, 115, 116, 175, 175, 196, 197, 201, 219, 219, 221, 222, 223, 230, 232, 249, 252, 253, 260, 331, 334, 337, 337, 340, 341, 345, 347], "ζ = 1/2": [26, 27, 33, 33, 34, 38, 38, 41, 44, 44, 47, 50, 51, 51, 52, 52, 54, 57, 58, 60, 61, 62, 62, 64, 73, 73, 76, 76, 76, 79, 82, 84, 85, 86, 113, 115, 184, 184, 193, 194, 203, 215, 215, 218, 223, 223, 226, 226, 253, 255, 257, 262, 331, 335, 336, 337, 339, 340, 341, 346]}, "(0, 0, ζ)": {"ζ = 0": [0, 0, 0, 23, 30, 35, 36, 43, 44, 45, 45, 48, 51, 52, 52, 53, 59, 59, 63, 64, 65, 65, 68, 69, 71, 72, 73, 75, 78, 78, 81, 81, 90, 94, 115, 116, 168, 168, 200, 202, 207, 213, 213, 226, 227, 229, 242, 243, 245, 249, 251, 252, 331, 334, 336, 338, 340, 340, 341, 350], "ζ = 1/4*": [11, 14, 27, 29, 30, 33, 34, 40, 45, 45, 45, 49, 50, 52, 53, 58, 58, 59, 59, 65, 67, 68, 68, 71, 72, 73, 73, 74, 76, 77, 79, 83, 89, 93, 107, 109, 172, 176, 194, 199, 215, 216, 220, 228, 229, 230, 238, 241, 244, 247, 250, 251, 332, 335, 336, 337, 338, 340, 341, 347], "ζ = 1/2": [15, 15, 29, 29, 36, 36, 43, 43, 43, 43, 43, 43, 54, 54, 56, 56, 57, 57, 64, 64, 68, 68, 69, 69, 71, 71, 75, 75, 76, 76, 85, 85, 88, 88, 98, 98, 183, 183, 188, 188, 223, 223, 229, 229, 229, 229, 237, 237, 244, 244, 249, 249, 334, 334, 337, 337, 338, 338, 343, 343]}}, "density_of_states": {"bin_width_cm-1": 20, "percent_of_modes": [1, 12, 18, 20, 7, 2, 0, 0, 1, 5, 6, 8, 7, 0, 0, 0, 9, 5]}, "mean_frequency_cm-1": 140, "mean_frequency_by_element_cm-1": {"Rb": 68, "Cd": 93, "Au": 69, "S": 235}, "debye_temperature_of_the_mean_frequency_K": 268, "widest_gap_cm-1": 69, "branch_groups": [{"branches": 36, "range_cm-1": [0, 116], "kinetic_energy_percent": {"Rb": 33, "Au": 31, "Cd": 27}}, {"branches": 16, "range_cm-1": [168, 262], "kinetic_energy_percent": {"S": 86, "Cd": 14}}, {"branches": 8, "range_cm-1": [331, 350], "kinetic_energy_percent": {"S": 89, "Au": 10}}], "zero_point_energy_meV_per_atom": 26.0, "vibrational_free_energy_meV_per_atom": {"50 K": 24, "100 K": 16, "200 K": -13, "298 K": -53, "600 K": -218, "1000 K": -497}, "vibrational_entropy_J_per_K_mol_atoms": {"50 K": 10.1, "100 K": 20.4, "200 K": 34.3, "298 K": 43.5, "600 K": 60.4, "1000 K": 73.0}, "isochoric_heat_capacity_J_per_K_mol_atoms": {"50 K": 12.2, "100 K": 17.7, "200 K": 22.2, "298 K": 23.6, "600 K": 24.6, "1000 K": 24.8}, "isochoric_specific_heat_at_298_K_J_per_g_K": 0.257, "mean_on_site_force_constant_N_per_m": {"Rb": 26, "Cd": 86, "Au": 122, "S": 119}, "rms_displacement_along_one_axis_at_298_K_Å": {"Rb": 0.177, "Cd": 0.161, "Au": 0.155, "S": 0.151}, "rms_displacement_along_one_axis_at_0_K_Å": {"Rb": 0.058, "Cd": 0.05, "Au": 0.044, "S": 0.058}, "rms_displacement_by_axis_at_298_K_Å": {"Rb": {"a": 0.164, "b": 0.162, "c": 0.203}, "Cd": {"a": 0.147, "b": 0.2, "c": 0.127}, "Au": {"a": 0.142, "b": 0.147, "c": 0.173}, "S": {"a": 0.147, "b": 0.151, "c": 0.155}}}, "ground_state": {"method": "r²SCAN+rVV10", "program": "dft", "energy_above_hull_meV_per_atom": 3, "magnetic_order": "none"}, "notes_on_the_results": {"notes": ["The optical frequencies at Γ are without the shift of the longitudinal modes, which takes none above the highest.", "The zone's boundary is listed only where a wave doubles the cell. The softest mode there has 48% of its kinetic energy on Au, 24% on Cd, 14% on Rb and 13% on S, and moves the atoms mostly along c."]}, "run_times": {"this_property": ["r²SCAN+rVV10 single point, 78 runs: from 12 s (20 atoms, 64 k-points) to 1.8 min (40 atoms, 32 k-points) on 16 vCPUs, summing to 71 min.", "r²SCAN DFPT permittivity and Born charges with their ground state (20 atoms, 36 k-points, further k-points of its own for the field's response): 49 s on 16 vCPUs (AMD EPYC).", "phonopy, phonon spectrum and thermal properties from given force constants (20 atoms): 4 s on 4 vCPUs (AMD EPYC).", "phonopy, phonon density of states from given force constants (20 atoms): 3 s on 4 vCPUs (AMD EPYC).", "phonopy, phonon dispersion from given force constants (20 atoms): 2 s on 4 vCPUs (AMD EPYC).", "Together these used 19 vCPU-hours."]}}